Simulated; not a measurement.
{"formula": "SrBiAlS4", "space_group": "P2_1/m", "property": "spin–orbit splittings at the band edges", "method": {"name": "r²SCAN with spin–orbit coupling", "program": "dft", "known_error": "In our tests on 11 semiconductors with no atom heavier than tellurium, r²SCAN's split-off energies were typically 5% under the measured ones (in Carrier and Wei, arXiv:cond-mat/0403409), while its gaps are usually too narrow, and its spin splittings have had only one test against measurement (Sakano et al., arXiv:1205.3005)."}, "notes": ["The bands, and so the gap, were made self-consistent with spin–orbit coupling, with no atom moved.", "The crystal has an inversion, which with time reversal keeps every level twofold, so no band's spins are split.", "Coordinates of k are in the reciprocal axes of the conventional cell.", "The remaining notes are on the crystal's structure and ground state.", "Without spin–orbit coupling, the gap in r²SCAN+rVV10 of a compound of Pb, Bi or Po can be far wider than the real one, as it is in PbTe and Bi₂Te₃.", "With spin–orbit coupling a gap in r²SCAN+rVV10 is usually too narrow, so it needn't be nearer the real one than the gap without."], "values": {"r²SCAN_gap_without_the_coupling_eV": 2.13, "r²SCAN_gap_with_the_coupling_eV": 1.73, "valence_top_at": "Γ", "conduction_bottom_at": "near k = (0.4, 0.35, 0.04)", "valence_spin_splitting_meV": 0, "valence_spin_splitting_coefficient_α_eV_Å": 0, "conduction_spin_splitting_meV": 0, "conduction_spin_splitting_coefficient_α_eV_Å": 0}, "structure": {"cell": {"a": 6.597, "b": 6.722, "c": 8.035, "beta": 107.67}, "sites": [["Sr", "2e", 0.2431, 0.25, 0.4406], ["Bi", "2e", 0.2717, 0.25, 0.9574], ["Al", "2e", 0.7336, 0.25, 0.8114], ["S", "2e", 0.9396, 0.25, 0.0887], ["S", "2e", 0.9374, 0.25, 0.6372], ["S", "4f", 0.495, 0.0043, 0.2421]], "relaxed_in": "r²SCAN+rVV10", "starting_structure": "a calculated one from the Alexandria database"}, "ground_state": {"method": "r²SCAN+rVV10", "program": "dft", "energy_above_hull_meV_per_atom": 71, "magnetic_order": "none"}, "notes_on_the_results": {"notes": ["Without the coupling, neither edge is a threefold level that lies clear of the other bands, so no split-off energy is given."]}, "run_times": {"this_property": ["r²SCAN single point (14 atoms, 30 k-points): 7 s on 4 vCPUs (AMD EPYC).", "r²SCAN single point (14 atoms, 120 k-points): 6 s on 16 vCPUs (AMD EPYC).", "r²SCAN single point with band energies, 3 runs (14 atoms, 30 k-points): from 7 s (bands at 45 k-points) to 12 s (bands at 43 k-points) on 16 vCPUs (AMD EPYC), summing to 30 s.", "r²SCAN+SOC single point with band energies (14 atoms, 30 k-points, with a search for the band edges over many further k-points): 13 s on 16 vCPUs (AMD EPYC).", "Together these used 14 vCPU-minutes."]}}